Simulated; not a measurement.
{"formula": "Ba2YAg5S6", "space_group": "C2/m", "property": "Seebeck coefficient against doping and temperature", "of": {"carriers": "holes"}, "method": {"name": "Boltzmann equation at a constant relaxation time, on HSE06's bands with spin–orbit coupling, as our own script fitted them to its levels and r²SCAN's", "program": "The DFT code and BoltzTraP2 26.3.1", "known_error": "In our only tests with gaps over 1 eV in r²SCAN, on three oxides and TiCoSb, whose gaps reach 2.2 eV, it fell short of all 14 measured coefficients, typically by a third. Our checks add no k-points between the lines that a note describes, so a value can occasionally be off by several times what they show, above all where many bands cross near an edge, as in a supercell."}, "notes": ["Each mass is that of one parabolic band with as many holes and the same conductivity or Seebeck coefficient.", "The values without an axis are for grains of all orientations side by side. In so low a symmetry the axes are the conductivity's principal ones, which are found anew at each doping and temperature.", "While one sign of carrier conducts, the coefficient depends on how the relaxation time changes with energy, and not on its length. The second set of values has scattering in proportion to the density of states, which in doped crystals missed measurements by more, nearly always falling short, and sometimes had the wrong sign.", "Doping only moves the Fermi level in the static crystal's bands, which is crude at 10²¹ per cm³. Phonon drag and polarons are left out, and whether the crystal can be so doped or so heated isn't calculated.", "The remaining notes are on the crystal's structure and ground state.", "r²SCAN puts Cu's and Ag's filled d levels too high, so such a compound's gap is typically 0.6 to 1.1 eV too narrow, and can close."], "caution": "Some of these results are doubtful; see the notes after them.", "values": {"net_doping_per_cm3": [1e+18, 1e+19, 1e+20, 1e+21], "seebeck_coefficient_microvolt_per_K": {"300 K": [492, 297, 125, 43], "600 K": [598, 400, 214, 89], "900 K": [674, 476, 285, 135]}, "seebeck_coefficient_with_scattering_by_density_of_states_microvolt_per_K": {"300 K": [432, 238, 70, -14], "600 K": [524, 326, 136, 3], "900 K": [586, 388, 194, 38]}, "seebeck_coefficient_by_axis_microvolt_per_K": {"best conducting": {"300 K": [490, 294, 123, 38], "600 K": [593, 396, 209, 79], "900 K": [665, 467, 275, 122]}, "second": {"300 K": [488, 293, 117, 45], "600 K": [591, 394, 210, 85], "900 K": [672, 474, 283, 130]}, "third": {"300 K": [511, 317, 148, 54], "600 K": [624, 426, 236, 120], "900 K": [704, 506, 314, 173]}}, "conductivity_over_relaxation_time_1e18_per_ohm_m_s": {"300 K": [0.029, 0.28, 2.5, 11], "600 K": [0.02, 0.2, 1.8, 10], "900 K": [0.014, 0.14, 1.3, 9.1]}, "conductivity_over_relaxation_time_by_axis_1e18_per_ohm_m_s": {"best conducting": {"300 K": [0.05, 0.49, 4.2, 17], "600 K": [0.034, 0.33, 3.0, 16], "900 K": [0.023, 0.23, 2.1, 14]}, "second": {"300 K": [0.025, 0.24, 2.1, 9.9], "600 K": [0.016, 0.16, 1.4, 8.3], "900 K": [0.011, 0.11, 1.1, 7.3]}, "third": {"300 K": [0.012, 0.12, 1.1, 5.0], "600 K": [0.0098, 0.097, 0.92, 5.7], "900 K": [0.0078, 0.078, 0.75, 6.0]}}, "fermi_level_below_the_valence_band_top_eV": {"300 K": [-0.08, -0.02, 0.06, 0.21], "600 K": [-0.24, -0.12, 0.01, 0.19], "900 K": [-0.43, -0.25, -0.06, 0.16]}, "conductivity_mass_in_electron_masses": {"300 K": [0.98, 0.99, 1.1, 2.6], "600 K": [1.4, 1.4, 1.6, 2.8], "900 K": [2.0, 2.0, 2.1, 3.1]}, "seebeck_mass_in_electron_masses": {"300 K": [0.99, 0.99, 1.0, 1.4], "600 K": [1.1, 1.1, 1.2, 1.6], "900 K": [1.4, 1.4, 1.4, 1.8]}, "highest_power_factor_over_relaxation_time_1e10_W_per_m_K2_s": {"300 K": 4.0, "600 K": 8.8, "900 K": 17}, "doping_at_that_power_factor_per_cm3": {"300 K": 7e+19, "600 K": 2e+20, "900 K": 1e+21}, "seebeck_coefficient_at_that_power_factor_microvolt_per_K": {"300 K": 150, "600 K": 158, "900 K": 135}, "gap_of_these_bands_eV": 2.24}, "structure": {"cell": {"a": 13.948, "b": 4.183, "c": 11.218, "beta": 95.14}, "sites": [["Ag", "2a", 0, 0, 0], ["Ag", "4i", 0.0185, 0, 0.2522], ["Ag", "4i", 0.3557, 0, 0.0419], ["Ba", "4i", 0.2537, 0, 0.7036], ["Y", "2d", 0, 0.5, 0.5], ["S", "4i", 0.1253, 0, 0.4527], ["S", "4i", 0.1586, 0, 0.1007], ["S", "4i", 0.4126, 0, 0.2673]], "relaxed_in": "r²SCAN", "starting_structure": "a calculated one from the Materials Project"}, "ground_state": {"method": "r²SCAN", "program": "dft", "energy_above_hull_meV_per_atom": 0, "magnetic_order": "none"}, "notes_on_the_results": {"notes": ["The bands are r²SCAN's, corrected by a fit to HSE06's own levels at 36 k-points. Near the edges the fit misses a point that is left out of it by about 5 meV, on average.", "The bands have a gap of 2.24 eV, against a gap of 1.62 eV in r²SCAN with spin–orbit coupling.", "Within 0.3 eV of their top, the valence bands have maxima at Γ (one valley) and at the zone-boundary point k = (1, 0, −0.5) (one valley, 0.19 eV lower). Here k is in the reciprocal axes of the conventional cell. Valleys with a barrier of under 15 meV between them count as one. Where two bands cross, the interpolation can make the crossing look like a valley.", "The sums count the calculated bands' states within 1.2 eV of the band edges, with BoltzTraP2's limit on the Fermi function's argument (fd._FD_XMAX) set to 60. For the second set, our script finds the mean squared velocity at each energy in bins of 0.005 meV, on up to eight randomly shifted k-meshes.", "BoltzTraP2 interpolated the bands from 607 k-points that symmetry leaves distinct, and misses further points near the edges by about 1 meV. The crystal's lattice planes lie up to 11.2 Å apart, so each k-point near a band edge was put on a line of 12 across the zone, at right angles to those planes. As a check, the sums were repeated with lines of half as many, and with a Fourier series that is smoother from one line to the next, each time with other random shifts. That changes the given tables of Seebeck coefficients and conductivities by 1% or less, with a coefficient's size taken as at least 86 μV/K and at most 500.", "The highest power factor is sought among the dopings of 10¹⁷ to 10²¹ per cm³ that give the coefficient the carriers' own sign, and leave the Fermi level within 0.5 eV of the gap. At 900 K it is still rising at one of those limits."]}, "run_times": {"this_property": ["r²SCAN+SOC single point with band energies, 11 runs (14 atoms, 36 k-points): from 18 s (bands at 6 k-points) to 1.9 min (bands at 94 k-points) on 16 vCPUs, summing to 8.9 min.", "Gaussian-process model of a hybrid's correction to the bands, 3 runs: 1 to 2 s each on 4 vCPUs (Intel Xeon), summing to 4 s.", "HSE06+SOC single point with band energies, 3 runs (14 atoms, 15 k-points, light settings): from 99 s (bands at 9 k-points) to 1.9 min (bands at 12 k-points) on 32 vCPUs (AMD EPYC), summing to 5.5 min.", "BoltzTraP2, band interpolation and Boltzmann transport, 3 runs (14 atoms, 10 bands): from 9 s to 12 s (both of those: 607 irreducible k-points) on 4 vCPUs (AMD EPYC), summing to 32 s.", "BoltzTraP2, band interpolation and search for valleys (14 atoms, 10 bands, 235 irreducible k-points): 3 s on 4 vCPUs (AMD EPYC).", "Together these used 5.4 vCPU-hours."]}}